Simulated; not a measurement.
{"formula": "SrPd3", "space_group": "R-3m", "property": "Bader charges", "method": {"name": "r²SCAN, with Bader's analysis of the density", "program": "our DFT code", "known_error": "In our tests on over 100 crystals, our DFT code's and VASP's mean charges of an element differed by 0.01 e in the median, and by about 0.3 e at most, in perchlorates, where our DFT code's match a calculation with all the electrons."}, "notes": ["Sites are numbered by element in the order of the structure's list, and are given only where an element's atoms differ by 0.05 e or more.", "A Bader charge is not an oxidation state: in a salt it's usually smaller, and in an alloy it also counts how the atoms share the space.", "Our own script averages the atoms' charges, and gives any maximum of the density on a bond between two like atoms of a non-metal or metalloid to those atoms.", "Electrons between the atoms, as in an electride, count as an atom's unless the density has a maximum there."], "values": {"mean_charges_e": {"Sr": 1.37, "Pd": -0.46}, "charges_of_unlike_sites_e": {"Sr1": 1.43, "Sr2": 1.34, "Pd1": -0.6, "Pd2": -0.32, "Pd3": -0.48}, "mean_basin_volumes_Å3": {"Sr": 17.7, "Pd": 19.9}}, "structure": {"cell": {"a": 5.461, "c": 26.957}, "sites": [["Sr", "3a", 0, 0, 0], ["Sr", "6c", 0, 0, 0.1397], ["Pd", "3b", 0, 0, 0.5], ["Pd", "6c", 0, 0, 0.3326], ["Pd", "18h", 0.1662, 0.8338, 0.2502]], "relaxed_in": "r²SCAN", "starting_structure": "a calculated one from the Alexandria database"}, "ground_state": {"method": "r²SCAN", "program": "our DFT code", "energy_above_hull_meV_per_atom": 0, "magnetic_order": "none"}, "run_times": {"this_property": ["Our DFT code, r²SCAN single point with Bader charges (12 atoms, 500 k-points): 40 s on 4 vCPUs (AMD EPYC)."]}}